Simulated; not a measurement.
{"formula": "K3GdGe3O8(OH)2", "space_group": "Pnma", "property": "relaxed structure and formation energy", "method": {"name": "r²SCAN", "program": "dft", "known_error": "On oxides and halides in our tests, it missed measured formation enthalpies by 0.07 eV per atom and volumes by 1% on average. Its competing phases and elements may have used any of our builds. Put on one zero, their energies agreed within 0.13 meV per atom in nine of ten, but about one magnetic run in fifty ended in another state."}, "notes": ["A learned potential took the relaxation's first steps, and DFT finished it. No distortion of lower symmetry was looked for, except any that an order of spins or orbitals brings, so the crystal may be unstable against one.", "The hull is built from a list of measured and predicted phases of these elements, in the same method. Most of those were relaxed by a learned potential and then loosely by DFT, which in a few left the potential's cell as it was.", "A label such as K1 counts that element's sites, in the structure's order.", "Our list of phases has no other structure of this formula, so none was compared.", "The gap in r²SCAN is typically 20 to 30% too narrow, by our tests.", "r²SCAN can choose the wrong magnetic order, or give one to a crystal that really has none."], "caution": "Some of these results are doubtful; see the notes after them.", "values": {"formation_energy_eV_per_atom": -2.079, "energy_above_hull_meV_per_atom": 0, "cohesive_energy_eV_per_atom": 4.78, "band_gap_eV": 4.27, "gap_is_direct": true, "least_direct_gap_eV": 4.27, "density_g_per_cm3": 3.81, "volume_Å3_per_atom": 15.0, "magnetic_order": "ferromagnetic", "kind_of_order_is_decided_in_this_method": false, "net_moment_μB_per_formula_unit": 7.0, "dimensions_of_bonding": 3, "is_polar": false, "nearest_neighbours_Å": {"O–H": 1.0, "Ge–O": 1.71, "Gd–O": 2.24, "K–O": 2.69}, "neighbours": {"K1": "11 O at 2.69 to 3.27 Å", "K2": "8 O at 2.70 to 3.32 Å [2 more O at 3.82 Å]", "Gd": "6 O at 2.24 to 2.34 Å [GdO₆ octahedron, angles 86 to 98°]", "Ge1 and Ge2": "4 O at 1.71 to 1.80 Å [GeO₄ tetrahedron, angles 98 to 117°]", "O1": "1 Ge at 1.71 Å, 1 Gd at 2.24 Å and 4 K (1 at 3.01, 1 at 3.08 and 2 at 3.30 Å)", "O2": "1 Ge at 1.71 Å, 1 Gd at 2.27 Å and 1 K at 2.69 Å", "O3": "1 H at 1.65 Å (bonded to another atom), 1 Ge at 1.74 Å, 1 Gd at 2.34 Å and 2 K at 2.94 and 3.08 Å", "O4": "1 Ge at 1.72 Å, 1 Gd at 2.30 Å and 3 K (1 at 2.80, 1 at 2.82 and 1 at 3.27 Å)", "O5": "1 H at 1.00 Å, 1 Ge at 1.80 Å and 4 K at 3.03 to 3.32 Å", "O6": "2 Ge at 1.78 and 1.79 Å (125° apart) and 2 K at 2.70 and 3.27 Å", "H": "1 O at 1.00 Å, facing 1 O at 1.65 Å (O–H···O 174°)"}, "shortest_distances_of_other_pairs_Å": {"Ge–Ge": 3.16, "K–Ge": 3.39, "Gd–Ge": 3.54, "K–K": 3.76, "K–Gd": 3.82}, "lowest_mixture_of_other_formulas": [{"formula": "K3GdGe2O7", "space_group": "P6_3/mcm", "share_of_atoms": 0.41, "formation_energy_eV_per_atom": -2.327, "structure_is_by_analogy": true}, {"formula": "K2Ge(OH)6", "space_group": "R-3", "share_of_atoms": 0.263, "formation_energy_eV_per_atom": -1.443, "structure_is_from": "OQMD"}, {"formula": "K2Ge4O9", "space_group": "P-3c1", "share_of_atoms": 0.21, "formation_energy_eV_per_atom": -1.929}, {"formula": "Gd2Ge2O7", "space_group": "P4_12_12", "share_of_atoms": 0.116, "formation_energy_eV_per_atom": -2.782, "structure_is_from": "OQMD"}], "energy_above_that_mixture_meV_per_atom": -16}, "structure": {"cell": {"a": 13.74, "b": 13.639, "c": 6.081}, "sites": [["K", "4c", 0.1292, 0.25, 0.078], ["K", "8d", 0.132, 0.0188, 0.4141], ["Gd", "4c", 0.4573, 0.25, 0.9166], ["Ge", "4c", 0.2449, 0.25, 0.5865], ["Ge", "8d", 0.0993, 0.5981, 0.9124], ["O", "4c", 0.1203, 0.25, 0.5727], ["O", "4c", 0.2954, 0.25, 0.8443], ["O", "8d", 0.0323, 0.6289, 0.1443], ["O", "8d", 0.0403, 0.6251, 0.6696], ["O", "8d", 0.1314, 0.0295, 0.917], ["O", "8d", 0.2189, 0.6472, 0.9226], ["H", "8d", 0.0715, 0.0688, 0.8851]], "relaxed_in": "r²SCAN", "before_relaxation": {"source": "a measured one from the Crystallography Open Database", "space_group": "Pnma", "cell": {"a": 13.688, "b": 13.689, "c": 6.082}, "sites": [["K", "4c", 0.1308, 0.25, 0.0823], ["K", "8d", 0.1354, 0.0165, 0.411], ["Gd", "4c", 0.4582, 0.25, 0.9122], ["Ge", "4c", 0.2448, 0.25, 0.5858], ["Ge", "8d", 0.0992, 0.5997, 0.909], ["O", "4c", 0.1206, 0.25, 0.5729], ["O", "4c", 0.2961, 0.25, 0.8421], ["O", "8d", 0.0314, 0.6305, 0.1401], ["O", "8d", 0.0416, 0.6263, 0.6664], ["O", "8d", 0.1322, 0.0269, 0.914], ["O", "8d", 0.2184, 0.6481, 0.9235], ["H", "8d", 0.0777, 0.061, 0.8981]]}}, "measured": ["Measured at an unlisted temperature: a = 13.688 Å, b = 13.689 Å and c = 6.082 Å (Liu et al., RSC Advances, 2014; COD 7216743). The relaxed volume is the same. In the measured cell, the relaxed fractional coordinates put every atom but H within 0.06 Å of its measured place, and every H within 0.16 Å. A measured place of H is often rough, above all where it was found with X-rays, which hardly see H and put it too near the atom that it is bonded to."], "notes_on_the_results": {"notes": ["The lowest orders that were compared lie within 1 meV per magnetic atom of each other, so in this method the crystal would order only below about 10 K, if at all, unless other pairs of spins couple more strongly.", "Through its 6 O, Gd shares corners with 6 Ge. Through its 4 O, Ge1 shares corners with 2 Gd and 2 Ge (Ge–O–Ge 125°). Through its 4 O, Ge2 shares corners with 2 Gd and 1 Ge (Ge–O–Ge 125°). That count leaves out K.", "The formation energy is relative to bcc K, ferromagnetic hcp Gd, diamond Ge, O₂ molecules and H₂ molecules.", "The Gd₂Ge₂O₇ in the mixture lies 8 meV per atom below a measured form, which is in space group P1 (COD 1528084).", "The relaxed crystal is itself among the listed phases, one from the Materials Project, and the Materials Project or the COD lists a sample in its space group.", "The magnetic order is undecided, since the lowest states are too close to rank with confidence.", "The band gap is direct, at Γ. Both edges of the gap belong to the majority spin."]}, "run_times": {"relaxation_and_ground_state": ["The learned potential PET-OMat, first guess at the structure, which DFT may not use (76 atoms): 17 s on 4 vCPUs (AMD EPYC).", "r²SCAN single point, 21 runs (spin-polarised): from 21 s to 93 s (both of those: 76 atoms, 8 k-points, light settings) on 16 vCPUs, summing to 14 min.", "r²SCAN relaxation (76 atoms, 8 k-points, spin-polarised, 7 steps): 64 s on 16 vCPUs (AMD EPYC).", "r²SCAN single point with band energies, 2 runs (76 atoms, 32 k-points, spin-polarised): 1.7 min (bands at 19 k-points) and 2.5 min (bands at 73 k-points) on 16 vCPUs.", "Together these used 5.2 vCPU-hours."]}}